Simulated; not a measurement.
{"molecule": "Sn(SH)2", "what": "The cross section and rate for the ionisation of bis(sulfanyl)tin by electrons, with its polarisability, in the gas", "formula": "H2S2Sn", "ligands": {"SH": "sulfanyl"}, "about": "Each species is calculated as one molecule in vacuum, in its lowest form found. Molecules are chosen to fill series, and some have never been made.", "series": ["The ions of M(SH)2, in the gas", "The ions of SnX2, in the gas", "The ions of Sn(SH)ₙ, in the gas"], "method": {"structure": "The lowest form found of the neutral, a singlet, from starts that the learned potential OrbMol-v2 proposed. It was relaxed in ωB97X-D3(BJ), in PySCF.", "cross_section": "The binary-encounter-Bethe (BEB) model of Kim and Rudd (Phys. Rev. A 50, 3954), a formula with no fitted constant, on the binding and kinetic energies of Hartree–Fock orbitals from PySCF 2.15.1. Those are in def2-TZVP. The level with the largest share (93%) of the orbital that ωB97X-D3(BJ)'s ion lacks is moved to ωB97M-V's vertical ionisation energy, as is any that lies above that, and the others keep Hartree–Fock's energies, which are often too deep. The rates depend strongly on those levels, so they're rougher than the peak. It's the total over all the ions that a collision gives, but leaves out excitation followed by autoionisation. Orbitals of like energies are listed together. Atoms beyond Ne have that basis uncontracted, and SBKJC core potentials, after Huo and Kim (Chem. Phys. Lett. 319, 576). Ionisation from those cores is left out.", "on_G₀W₀'s_levels": "The same sum, on ωB97X-D3(BJ)'s orbitals in that basis, with their binding energies from PySCF's G₀W₀ (density-fitted, by analytic continuation), and with no level moved. Each estimates a band of the photoelectron spectrum, without spin–orbit coupling, though beyond about 20 eV a real band often breaks up into satellites. Levels that DFT puts deeper than 40 eV only keep DFT's energies, and are marked so. A level's make-up is Löwdin's, in the free atoms' orbitals.", "dipole_and_polarisability": "ωB97M-V without its VV10 term, in PySCF, with all electrons in x2c-TZVPPall and diffuse functions. The polarisability is the electronic part alone, from the dipole in small static fields."}, "checks_against_measurements": ["On 13 measured peak cross sections of main-group molecules (etchants, CO2 and halides of Si, Ga, Ge and Sn), BEB on Hartree–Fock's levels is off by a mean of 1.54 Å² (20.6%), and it misses the limits that were set beforehand (20% in values, 50% in their differences, and 85% of those with the right sign). Its mean signed error is -9.8%, and its largest is 3.71 Å². Its differences between related molecules are 38% off, and 10 of the 11 that are clearly not zero have the right sign. On those 13, BEB on G₀W₀'s levels is off by 22.7%, and misses the limits too. On 7 more (alcohols, oxides of nitrogen and C2H2), which are too few to judge, the two are off by 12.5% and 20.6%, or 16.1% and 19.5% with a rough value for SiMe4.", "The rates, and the cross sections away from the peak, aren't checked.", "On 240 measured photoelectron bands up to 20 eV, of 50 small closed-shell molecules with no metal (matched in order), G₀W₀ is off by a mean of 0.24 eV (1.6%) and at most 1.0 eV, which passes the limit of 3% that was set beforehand. On 58 measured first bands of closed shells, many with heavy atoms, G₀W₀ is off by a mean of 0.15 eV (1.3%) and at most 0.5 eV, which passes the limit of 3% that was set beforehand. Radicals' aren't checked.", "On 16 measured polarisabilities (of hydrides, halides, three metallocenes and OsO4), ωB97M-V is off by a mean of 0.31 Å³ (3.6%), which passes the limit of 6% that was set beforehand, as do its trends. It had no case like this one, so this counts as unchecked."], "vertical_ionisation_energy_eV": {"ωB97M-V": 9.05, "PBE0-D3(BJ)": 8.95, "r²SCAN-D4": 8.9, "B2GP-PLYP-D3(BJ)": 9.03, "CCSD(T)": 9.09}, "Hartree–Fock_orbitals_[binding_eV,kinetic_eV,electrons]": [[9.1, 13.7, 2, "moved to the ionisation energy"], [9.9, 17.9, 2], [10.8, 15.4, 2], [11.4, 17.2, 2], [14.1, 19.4, 2], [14.3, 14.6, 2], [16.6, 13.6, 2], [25.6, 12.0, 2], [26.2, 10.6, 2]], "BEB_cross_section_Å²": {"10 eV": 0.259, "12 eV": 1.41, "15 eV": 3.5, "20 eV": 6.71, "30 eV": 10.3, "50 eV": 12.4, "70 eV": 12.2, "100 eV": 11.2, "200 eV": 8.16, "500 eV": 4.48, "1000 eV": 2.64}, "its_peak": {"eV": 56, "Å²": 12.4}, "BEB_rate_coefficient_for_Maxwellian_electrons_m³_per_s": {"kT = 2 eV": {"value": 6.6e-16, "with_the_methods'_highest_and_lowest_ionisation_energies": [6.5e-16, 7e-16]}, "kT = 3 eV": {"value": 4.6e-15, "with_the_methods'_highest_and_lowest_ionisation_energies": [4.5e-15, 4.7e-15]}, "kT = 5 eV": {"value": 2.5e-14, "with_the_methods'_highest_and_lowest_ionisation_energies": [2.5e-14, 2.6e-14]}, "kT = 10 eV": {"value": 1.1e-13, "with_the_methods'_highest_and_lowest_ionisation_energies": [1.1e-13, 1.1e-13]}}, "on_G₀W₀'s_levels": {"G₀W₀_levels_[binding_eV,kinetic_eV,electrons,make-up]": [[9.1, 14.5, 2, "44% S 3p, 27% Sn 5p"], [9.5, 18.2, 2, "99% S 3p"], [10.4, 15.3, 2, "84% S 3p"], [11.0, 17.2, 2, "81% S 3p"], [13.4, 19.5, 2, "57% S 3p, 27% H 1s"], [13.5, 15.0, 2, "52% S 3p"], [15.5, 13.0, 2, "42% S 3p, 40% Sn 5s"], [21.9, 12.1, 2, "72% S 3s"], [22.5, 10.6, 2, "67% S 3s"]], "BEB_cross_section_Å²": {"10 eV": 0.316, "12 eV": 1.66, "15 eV": 3.99, "20 eV": 7.44, "30 eV": 11.4, "50 eV": 13.5, "70 eV": 13.2, "100 eV": 12.1, "200 eV": 8.73, "500 eV": 4.77, "1000 eV": 2.8}, "its_peak": {"eV": 55, "Å²": 13.5}, "BEB_rate_coefficient_for_Maxwellian_electrons_m³_per_s": {"kT = 2 eV": 7.6e-16, "kT = 3 eV": 5.2e-15, "kT = 5 eV": 2.8e-14, "kT = 10 eV": 1.2e-13}, "agreement": "Its first level, at 9.11 eV, is 1% above ωB97M-V's vertical ionisation energy. Its peak is 9% above that on Hartree–Fock's levels, and its rate at kT = 3 eV is 14% above theirs."}, "in_ωB97M-V": {"dipole_moment_D": 2.78, "mean_polarisability_Å³": 13.4}, "atoms_in_ωB97X-D3(BJ)_Å": "Sn 0.000 0.000 0.000; S 2.076 0.229 -1.182; H 2.012 1.567 -1.207; S 0.188 -2.392 0.003; H -0.961 -2.568 0.669", "run_times": ["ωB97X-D3(BJ) relaxations of a neutral species, with its vibrations, and its single points in four functionals and with spin–orbit coupling, and its ions at that structure, its Hartree–Fock orbitals and its dipole in small fields, in PySCF (5 atoms): 227 s on 4 vCPUs (AMD EPYC).", "ωB97X-D3(BJ) single points of a neutral and its cation, with the neutral's Hartree–Fock orbitals and G0W0 levels, in PySCF (5 atoms): 32 s on 4 vCPUs (Intel Xeon)."]}